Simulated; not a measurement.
{"material": "amorphous Hf₇₅Zr₁₇Si₈ oxide", "family": "amorphous high-κ oxides", "design": {"base": "Hf", "second": "Si", "second_percent": 8, "third": "Zr", "third_percent": 17, "fourth": null, "fourth_percent": 0, "nitrogen": 0}, "nominal_atomic_percent": {"Hf": 25.0, "O": 66.67, "Si": 2.67, "Zr": 5.67}, "method": "One cell of this glass, which learned potentials quenched from the melt and DFT then relaxed. One cell's values scatter about the glass's. Springs kept the hot anions from pairing. So fast a quench leaves more disorder than a real glass has, and the composition may really crystallise or unmix. VASP then calculated the cells in r²SCAN+rVV10 at one k-point, without spin. A cell counts as relaxed if no force is over 0.15 eV/Å. A learned potential proposes how the ions follow a strain or a field, and directions in which it slides are pinned. That can leave one cell's modulus a fifth too high. The moduli are Voigt's averages, an upper bound. Neighbours are counted within 1.32 times the cation's usual distance to its three nearest anions, and their means are over the cations. The mean bond length averages each kind of bond's median. The formation energy is from the elements' crystals and molecules, whose runs had their own cutoff and k-meshes, with no correction. The electrons' responses are plain r²SCAN's. The spectrum is of independent electrons on a finer mesh, with the empty bands raised by HSE06's shift. Tauc's line is fitted where α is 30,000 to 200,000 per cm, and no gap is given where it ends well below the cells' lowest transitions. The index is at 633 nm, from ε∞ in a finite field, with that spectrum's dispersion.", "check_against_measurements": {"summary": "Against measurements on dense films and bulk glasses of oxides and oxynitrides, this method's mean error, and its root-mean-square error in a change, were: density 1% low and 5% (45 cases); Young's modulus 18% low and 21% (29 cases); index 1% high and 3% (34 cases); dielectric constant κ 3% low and 37% (76 cases); Tauc gap 13% low and 23% (31 cases, and 1 with no value). Over amorphous materials of all sorts, they were 1% high and 2% for 50 bond lengths, and 1% high and 13% for 53 coordination numbers. No formation energy or thermal conductivity was compared.", "properties": {"density": {"bar": "met", "least_change_taken_as_resolved": "12%"}, "Young's modulus": {"bar": "missed, with an error in a change of 21% (23% among films), against a bar of 11% and 64% for predicting no change", "least_change_taken_as_resolved": "26%"}, "refractive index": {"bar": "missed, with an error in a change of 4.1% among films, against a bar of 3.5% and 19% for predicting no change", "least_change_taken_as_resolved": "7%"}, "dielectric constant κ": {"bar": "missed, with an error in a change of 37% (45% among films), against a bar of 15% and 90% for predicting no change", "least_change_taken_as_resolved": "57%"}, "Tauc gap": {"bar": "missed, with an error in a change of 23%, against a bar of 9% and 39% for predicting no change", "least_change_taken_as_resolved": "26%"}, "mean bond length": {"bar": "missed, with an error in a change of 2.7% among films, against a bar of 2% and 22% for predicting no change", "least_change_taken_as_resolved": "4%"}, "mean coordination number": {"bar": "missed, with an error in a change of 13% (15% among films), against a bar of 10% and 69% for predicting no change", "least_change_taken_as_resolved": "17%"}}}, "atoms_in_the_cell": {"Hf": 25, "O": 68, "Si": 3, "Zr": 6}, "density_g_per_cm3": 7.926, "youngs_modulus_gpa": 114.581, "mean_coordination": 5.912, "mean_bond_length_angstrom": 2.078, "formation_energy_ev_per_atom": -3.619, "static_dielectric_constant": 18.731, "refractive_index": 2.041, "tauc_gap_ev": 5.506, "bulk_modulus_gpa": 97.108, "shear_modulus_gpa": 43.957, "electronic_dielectric_constant": 4.047, "hse06_gap_between_levels_at_gamma_ev": 5.317, "failures": [], "structure_from_the_learned_potential": {"cubic_cell_side_angstrom": 10.88, "positions_angstrom": {"Hf": [[0.354, 10.064, 2.461], [1.987, 7.661, 7.573], [2.014, 9.247, 4.928], [7.432, 10.506, 7.328], [9.418, 8.399, 6.583], [1.537, 4.24, 2.455], [9.275, 4.766, 1.166], [2.782, 0.287, 0.181], [5.143, 8.415, 9.624], [4.167, 0.05, 7.192], [10.397, 10.033, 9.458], [5.894, 6.43, 1.524], [7.812, 3.442, 4.512], [10.214, 6.977, 3.495], [6.792, 7.922, 4.678], [0.714, 4.658, 8.9], [5.101, 9.536, 2.069], [6.559, 5.19, 9.262], [0.208, 7.36, 10.805], [4.503, 2.674, 9.165], [8.23, 8.58, 1.286], [8.336, 2.312, 9.169], [1.423, 1.686, 8.307], [10.693, 1.793, 0.418], [5.61, 0.82, 4.311]], "O": [[1.524, 1.031, 1.651], [3.034, 7.59, 5.47], [5.948, 0.36, 6.21], [0.516, 8.461, 6.189], [5.804, 2.958, 5.196], [1.636, 5.688, 7.264], [9.887, 0.811, 2.007], [2.893, 4.632, 0.894], [4.615, 7.688, 2.859], [3.625, 0.555, 5.108], [7.062, 10.36, 1.568], [9.461, 2.561, 4.999], [0.619, 8.327, 8.966], [1.685, 6.826, 1.253], [8.106, 4.812, 5.919], [5.705, 6.408, 5.193], [0.714, 0.134, 4.478], [5.002, 5.057, 2.654], [9.356, 8.599, 10.556], [4.271, 6.768, 0.154], [1.025, 0.592, 10.079], [7.318, 5.547, 0.366], [7.211, 8.671, 6.458], [8.802, 2.826, 0.403], [2.06, 5.452, 3.974], [8.799, 7.499, 4.832], [4.138, 2.178, 7.128], [10.608, 5.146, 2.713], [3.604, 7.981, 8.575], [3.288, 2.934, 2.819], [8.891, 9.45, 8.254], [6.337, 2.476, 1.393], [5.364, 4.204, 7.737], [8.163, 4.222, 8.809], [5.626, 10.016, 8.421], [6.217, 8.306, 0.607], [0.112, 0.219, 7.725], [9.176, 0.616, 10.253], [9.598, 6.901, 1.469], [1.159, 2.934, 3.97], [10.322, 5.545, 10.238], [0.803, 8.261, 3.568], [0.295, 3.603, 0.957], [8.532, 1.371, 7.428], [3.59, 4.375, 5.658], [8.995, 10.335, 5.749], [10.732, 2.713, 9.262], [4.061, 9.678, 0.275], [3.255, 0.737, 8.924], [2.634, 9.749, 6.854], [5.11, 4.206, 10.354], [6.372, 7.076, 8.92], [9.468, 9.124, 2.728], [0.721, 9.419, 0.601], [2.507, 10.0, 3.049], [8.143, 4.225, 2.77], [10.562, 5.626, 5.193], [6.373, 1.898, 9.2], [9.398, 6.598, 7.438], [10.498, 4.221, 7.184], [1.206, 2.297, 6.435], [2.371, 3.42, 8.933], [7.39, 1.492, 3.67], [7.284, 7.336, 2.701], [3.813, 1.962, 0.133], [4.537, 0.591, 2.57], [1.916, 6.201, 9.763], [5.95, 9.704, 4.004]], "Si": [[2.786, 6.129, 0.273], [4.776, 3.518, 6.364], [9.521, 5.326, 6.466]], "Zr": [[4.65, 3.378, 1.423], [10.23, 1.012, 5.895], [1.305, 4.279, 5.635], [3.964, 6.208, 4.293], [2.446, 1.258, 3.589], [7.86, 1.308, 1.708]]}}, "structure_relaxed_by_dft": {"cubic_cell_side_angstrom": 10.9, "positions_angstrom": {"Hf": [[0.34, 10.082, 2.469], [1.985, 7.673, 7.57], [1.995, 9.247, 4.933], [7.443, 10.528, 7.349], [9.429, 8.417, 6.593], [1.529, 4.215, 2.47], [9.301, 4.775, 1.15], [2.801, 0.299, 0.183], [5.134, 8.437, 9.65], [4.191, 0.055, 7.2], [10.426, 10.05, 9.475], [5.902, 6.445, 1.522], [7.822, 3.444, 4.519], [10.219, 6.986, 3.489], [6.814, 7.941, 4.678], [0.716, 4.655, 8.927], [5.123, 9.548, 2.066], [6.57, 5.198, 9.29], [0.199, 7.377, 10.823], [4.513, 2.68, 9.189], [8.243, 8.593, 1.279], [8.36, 2.314, 9.19], [1.434, 1.679, 8.327], [10.724, 1.784, 0.419], [5.614, 0.815, 4.312]], "O": [[1.526, 1.023, 1.653], [3.016, 7.584, 5.477], [5.97, 0.365, 6.214], [0.513, 8.486, 6.21], [5.818, 2.971, 5.219], [1.637, 5.699, 7.284], [9.902, 0.807, 2.013], [2.894, 4.677, 0.938], [4.626, 7.696, 2.859], [3.65, 0.609, 5.123], [7.09, 10.382, 1.59], [9.473, 2.564, 5.015], [0.618, 8.332, 8.981], [1.701, 6.923, 1.235], [8.133, 4.82, 5.917], [5.709, 6.435, 5.198], [0.709, 0.132, 4.489], [5.034, 5.062, 2.664], [9.371, 8.62, 10.569], [4.282, 6.785, 0.155], [1.044, 0.592, 10.098], [7.341, 5.569, 0.369], [7.232, 8.704, 6.456], [8.827, 2.827, 0.404], [2.067, 5.442, 3.97], [8.815, 7.515, 4.837], [4.159, 2.185, 7.155], [10.645, 5.168, 2.682], [3.577, 8.027, 8.613], [3.286, 2.919, 2.818], [8.916, 9.472, 8.265], [6.332, 2.468, 1.4], [5.369, 4.217, 7.766], [8.176, 4.224, 8.833], [5.635, 10.025, 8.43], [6.234, 8.328, 0.604], [0.126, 0.213, 7.746], [9.219, 0.624, 10.268], [9.607, 6.916, 1.46], [1.147, 2.929, 3.987], [10.34, 5.547, 10.266], [0.785, 8.273, 3.575], [0.308, 3.6, 0.944], [8.562, 1.368, 7.451], [3.595, 4.382, 5.678], [9.015, 10.359, 5.763], [10.758, 2.71, 9.276], [4.078, 9.704, 0.273], [3.279, 0.734, 8.942], [2.664, 9.767, 6.833], [5.125, 4.214, 10.385], [6.355, 7.085, 8.952], [9.481, 9.125, 2.727], [0.683, 9.452, 0.595], [2.488, 10.017, 3.068], [8.184, 4.223, 2.774], [10.587, 5.639, 5.184], [6.392, 1.886, 9.216], [9.437, 6.612, 7.441], [10.53, 4.229, 7.188], [1.204, 2.304, 6.459], [2.376, 3.414, 8.956], [7.394, 1.503, 3.685], [7.296, 7.353, 2.699], [3.805, 1.987, 0.135], [4.534, 0.566, 2.567], [1.912, 6.185, 9.793], [5.958, 9.72, 4.005]], "Si": [[2.785, 6.162, 0.284], [4.786, 3.528, 6.384], [9.55, 5.335, 6.467]], "Zr": [[4.651, 3.394, 1.432], [10.247, 1.017, 5.92], [1.315, 4.283, 5.656], [3.97, 6.213, 4.293], [2.442, 1.252, 3.608], [7.877, 1.323, 1.727]]}}, "run_times": ["melt and quench on the learned potential PET-MAD-S 1.6 (with VASP's single points, to correct its pressure), 6 runs (99 to 102 atoms): 3,569 to 8,179 s each on 4 vCPUs (AMD EPYC, Intel Xeon).", "r²SCAN+rVV10 relaxation in VASP, 6 runs (99 to 102 atoms): 350 to 2,167 s each on 16 vCPUs (AMD EPYC).", "r²SCAN response to a field in VASP, 4 runs (99 to 102 atoms): 1,174 to 2,642 s each on 16 vCPUs (AMD EPYC, Intel Xeon).", "r²SCAN+rVV10 force constants in VASP, 4 runs (99 to 102 atoms): 612 to 840 s each on 16 vCPUs (AMD EPYC).", "r²SCAN+rVV10 elastic constants in VASP, 6 runs (99 to 102 atoms): 740 to 1,692 s each on 16 vCPUs (AMD EPYC, Intel Xeon).", "HSE06 levels in VASP, 4 runs (99 to 102 atoms): 264 to 330 s each on 16 vCPUs (AMD EPYC).", "r²SCAN optical spectrum in VASP, 4 runs (99 to 102 atoms): 545 to 858 s each on 16 vCPUs (AMD EPYC, Intel Xeon)."]}